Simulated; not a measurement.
{"formula": "Pt3Sn", "space_group": "P6_3/mmc", "property": "relaxed structure and formation energy", "method": {"name": "r²SCAN", "program": "our DFT code", "known_error": "On alloys and other crystals with few anions or none in our tests, it missed measured formation enthalpies by 0.05 eV per atom and volumes by 1.5% on average. Its competing phases and elements may have used any of our builds. Put on one zero, their energies agreed within 0.13 meV per atom in nine of ten, but about one magnetic run in fifty ended in another state."}, "notes": ["A learned potential took the relaxation's first steps, and DFT finished it. No distortion of lower symmetry was looked for, except any that an order of spins or orbitals brings, so the crystal may be unstable against one.", "The values with spin–orbit coupling rest on a further run, with no atom moved. All the others leave it out. In our tests on six compounds, our DFT code and VASP differed by 0.01 eV per atom on average in the coupling's effect on the formation energy.", "The hull is built from a list of measured and predicted phases of these elements, in the same method. Most of those were relaxed by a learned potential and then loosely by DFT, which in a few left the potential's cell as it was.", "In our tests the cohesive energies of 22 transition metals missed by 0.4 eV per atom on average, and a compound carries its elements' errors in proportion.", "The states at the Fermi level are averaged over about 0.1 eV.", "The formation energy is relative to fcc Pt and grey Sn.", "r²SCAN puts grey tin, the reference for Sn, about 0.1 eV per atom too far below white tin, the metal (against the real difference in Mehl et al., arXiv:2010.07168). So a metal's formation energy can be about 0.1 eV too high for each Sn atom, as our fit to measured intermetallics also finds, with a wide scatter. That changes its energy above the hull only where elemental Sn is a competing phase."], "structure": {"cell": {"a": 5.714, "c": 4.625}, "sites": [["Pt", "6h", 0.8342, 0.6684, 0.25], ["Sn", "2c", "1/3", "2/3", 0.25]], "relaxed_in": "r²SCAN", "before_relaxation": {"source": "a calculated one from the Alexandria database", "space_group": "P6_3/mmc", "cell": {"a": 5.744, "c": 4.697}, "sites": [["Pt", "6h", 0.8345, 0.669, 0.25], ["Sn", "2c", "1/3", "2/3", 0.25]]}}, "values": {"formation_energy_eV_per_atom": -0.309, "energy_above_hull_meV_per_atom": 84, "cohesive_energy_eV_per_atom": 5.38, "band_gap_eV": 0.0, "states_at_fermi_level_per_eV_per_atom": 0.47, "unenhanced_sommerfeld_coefficient_mJ_per_K2_per_mol_of_atoms": 1.12, "density_g_per_cm3": 17.88, "volume_Å3_per_atom": 16.35, "magnetic_order": "none", "formation_energy_with_spin_orbit_eV_per_atom": -0.27, "band_gap_with_spin_orbit_eV": 0.0, "states_at_fermi_level_with_spin_orbit_per_eV_per_atom": 0.41, "dimensions_of_bonding": 3, "is_polar": false, "nearest_neighbours_Å": {"Pt–Pt": 2.84, "Pt–Sn": 2.85}, "neighbours": {"Pt": "8 Pt (6 at 2.84 and 2 at 2.87 Å) and 4 Sn (2 at 2.85 and 2 at 2.86 Å) [anticuboctahedron]", "Sn": "12 Pt (6 at 2.85 and 6 at 2.86 Å) [anticuboctahedron]"}, "lowest_mixture_of_other_formulas": [{"formula": "Pt5Sn2", "space_group": "P4/mmm", "share_of_atoms": 0.795, "formation_energy_eV_per_atom": -0.389, "structure_is_from": "OQMD"}, {"formula": "Pt8Sn", "space_group": "I4/mmm", "share_of_atoms": 0.204, "formation_energy_eV_per_atom": -0.17, "structure_is_from": "Alexandria"}], "energy_above_that_mixture_meV_per_atom": 36}, "measured": ["Measured on Pt3Sn (Pm-3m): formation enthalpy -200.8 kJ/mol (298 K, direct calorimetry).", "Measured on Pt3Sn (phase not stated): formation enthalpy -200 kJ/mol.", "Measured on SnPt3 (Pm-3m): formation enthalpy -200 kJ/mol, or -0.52 eV per atom (give or take 0.022, at 298 K, by direct calorimetry).", "Measured on SnPt3 (Pm-3m): volume 16.00 Å³/atom (diffraction)."], "notes_on_the_results": {"notes": ["The crystal lies 84 meV per atom above another structure of this formula, a measured one (COD 1523555) in space group Pm-3m. That structure has a formation energy of −0.393 eV per atom and 16.3 Å³ per atom, and is listed with 4 atoms in its primitive cell. On its own mesh of k-points, that structure's gap is zero in r²SCAN.", "The relaxed crystal is itself among the listed phases, one built by analogy with a form of Ni₃Sn.", "No lower state came from starting with parallel spins."]}, "run_times": {"relaxation_and_ground_state": ["The learned potential PET-MAD, first guess at the structure, which DFT may not use (8 atoms): 10 s on 4 vCPUs (AMD EPYC).", "Our DFT code, r²SCAN single point, 5 runs (8 atoms): from 7 s (80 k-points, spin-polarised) to 27 s (891 k-points) on 4 vCPUs (Intel Xeon), summing to 92 s.", "Our DFT code, r²SCAN relaxation (8 atoms, 392 k-points, 5 steps): 19 s on 4 vCPUs (Intel Xeon).", "Our DFT code, r²SCAN relaxation (8 atoms, 891 k-points, 4 steps): 12 s on 16 vCPUs (Intel Xeon).", "Our DFT code, r²SCAN single point with band energies (8 atoms, 441 k-points, bands at 152 k-points): 37 s on 4 vCPUs (Intel Xeon).", "Our DFT code, r²SCAN single point with density of states (8 atoms, 175 k-points, 1,400-point k-mesh for the density of states): 21 s on 4 vCPUs (Intel Xeon).", "Our DFT code, r²SCAN+SOC single point with density of states (8 atoms, 175 k-points, 1,400-point k-mesh for the density of states): 30 s on 16 vCPUs (Intel Xeon).", "Together these used 23 vCPU-minutes."]}}